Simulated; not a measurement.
{"formula": "Sr2CoScO5", "space_group": "P2_1", "property": "magnetic ordering temperature, exchange couplings and magnons", "method": {"name": "r²SCAN linear response, with a classical Monte Carlo", "program": "The DFT code and UppASD 6.0.2", "known_error": "On insulators it came within a fifth of the measured ordering temperature for 10 of 16 in our first test, but within a quarter for only 3 of 11 in a second, where it gave 0.5 to 5 times the measured one."}, "notes": ["The spins are turned slightly, with all the electrons free to relax, and the energy is mapped on E = −Σ J e·e over pairs of unit vectors, so a positive J favours parallel spins.", "The magnons are from linear spin-wave theory without anisotropy.", "The response is on a k-mesh of 48 points, with 372 empty bands and a smearing of 0.05 eV.", "The response leaves out the U with which the crystal was relaxed.", "The Curie–Weiss temperature is much rougher than an ordering temperature, and can have the wrong sign where couplings compete.", "A coupling's neighbours are the number of such pairs that an atom of its first site has, on average.", "With the same couplings, quantum spins S would have mean-field and Curie–Weiss temperatures (S + 1)/S times as large as these classical ones.", "An element's sites are numbered as they come in the structure.", "The remaining notes are on the crystal's structure and ground state.", "In our tests on oxides, the gap in r²SCAN with a U missed measured ones by 0.5 eV on average, and was about as often too wide as too narrow.", "r²SCAN+U can choose the wrong magnetic order, or give one to a crystal that really has none.", "With a U, an order of the d orbitals can distort a crystal far more than it really does."], "caution": "Some of these results are doubtful; see the notes after them.", "structure": {"cell": {"a": 3.307, "b": 10.455, "c": 7.16, "beta": 103.15}, "sites": [["Sr", "2a", 0.1028, 0, 0.2191], ["Sr", "2a", 0.1411, 0.3681, 0.2814], ["Co", "2a", 0.4456, 0.2327, 0.9212], ["Sc", "2a", 0.218, 0.6587, 0.4202], ["O", "2a", 0.0509, 0.6444, 0.0983], ["O", "2a", 0.2837, 0.0287, 0.5736], ["O", "2a", 0.3148, 0.2898, 0.6422], ["O", "2a", 0.3584, 0.6794, 0.7076], ["O", "2a", 0.4869, 0.8918, 0.991]], "relaxed_in": "r²SCAN+U (U = 2.3 eV on Co)", "starting_structure": "a calculated one from the Alexandria database"}, "values": {"neel_temperature_K": 130, "mean_field_temperature_K": 404, "curie_weiss_temperature_K": -364, "model_keeps_the_order": true, "magnon_bandwidth_meV": 57, "fastest_magnon_speed_km_per_s": 28, "slowest_magnon_speed_km_per_s": 5.0, "mean_spins_with_what_they_induce_μB": {"Co": 3.8}, "chief_couplings": [{"pair": "Co–Co", "distance_Å": 3.31, "neighbours": 2, "spins": "opposed", "J_meV": -47.2}, {"pair": "Co–Co", "distance_Å": 5.34, "neighbours": 2, "spins": "parallel", "J_meV": 1.0}, {"pair": "Co–Co", "distance_Å": 6.61, "neighbours": 2, "spins": "parallel", "J_meV": 1.5}, {"pair": "Co–Co", "distance_Å": 7.17, "neighbours": 2, "spins": "opposed", "J_meV": -0.45}, {"pair": "Co–Co", "distance_Å": 7.17, "neighbours": 2, "spins": "parallel", "J_meV": -0.03}]}, "ground_state": {"method": "r²SCAN+U", "program": "dft", "energy_above_hull_meV_per_atom": 76, "magnetic_order": "antiferromagnetic"}, "notes_on_the_results": {"notes": ["In this calculation it is an insulator. The moments on O3 (0.15 μB) and O5 (0.32 μB) count as induced, and not as spins.", "All of one atom's couplings add up to: Co +104 meV. In such a sum each counts as positive where it favours this order. The model fades them out between 7 and 14 Å, and each sum is of the faded ones, though the chief couplings are given whole. In the model, parallel spins lie 99 meV per spin above this order, with the structure held.", "In the model this order is stable against every small turn, so no spiral, canting or other order lies lower.", "In one direction its order has next to no stiffness, since its layers or chains are hardly coupled or since couplings cancel, and a lone layer or chain of such spins never quite orders. So the Monte Carlo's figure is only an estimate: the temperature at which the order spreads across the finite sample that was simulated, or across one of its layers. Whether and where the real crystal orders would depend on its anisotropy and on quantum fluctuations, which are left out.", "The remaining notes are on the crystal's structure and ground state.", "The crystal's relaxation began in space group Cmc2_1 with 18 atoms in the primitive cell, and didn't keep that symmetry."]}, "run_times": {"this_property": ["r²SCAN single point (36 atoms, 32 k-points, spin-polarised, light settings): 53 s on 16 vCPUs (Intel Xeon).", "r²SCAN single point with exchange couplings (36 atoms, 48 k-points, spin-polarised): 36 min on 16 vCPUs (Intel Xeon).", "UppASD, classical Heisenberg Monte Carlo temperature scan with the model's ground state and spin waves (4 spins and 188 couplings per cell, supercells of some thousands of spins): 26 s on 16 vCPUs (AMD EPYC).", "Together these used 10 vCPU-hours."]}}